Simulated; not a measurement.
{"formula": "TiPtAl", "space_group": "P6_3/mmc", "property": "magnetic moments under pressure", "method": {"name": "r²SCAN, from cells of slightly less and more volume with the shape and atoms relaxed, at 0 K", "program": "dft", "known_error": "In our tests of r²SCAN on three strongly magnetic metals, the net moment's fall with pressure was within 12% of the measured one in two of them, but three times too small in YFe₂, and in 29 crystals whose d ln m/d ln V was 1 or more, another meta-GGA found no magnetic order in half, and typically differed by a factor of two in the rest."}, "notes": ["The values leave out spin–orbit coupling.", "The remaining notes are on the crystal's structure and ground state.", "A real form can lie above another if it is made at high pressure or temperature. DFT can also misrank two forms, as r²SCAN puts rutile above anatase, and hcp Co above bcc.", "r²SCAN can give a metal moments that are too large, or that the real one lacks, and can choose the wrong order."], "caution": "The crystal's structure or ground state is in some doubt; see the notes after the results.", "structure": {"cell": {"a": 4.397, "c": 5.488}, "sites": [["Ti", "2a", 0, 0, 0], ["Pt", "2c", "1/3", "2/3", 0.25], ["Al", "2d", "1/3", "2/3", 0.75]], "relaxed_in": "r²SCAN", "starting_structure": "a calculated one from the Materials Project"}, "values": {"log_moment_slope_with_log_volume": 3.54, "hydrostatic_bulk_modulus_GPa": 164}, "ground_state": {"method": "r²SCAN", "program": "dft", "energy_above_hull_meV_per_atom": 9, "magnetic_order": "antiferromagnetic"}, "notes_on_the_results": {"notes": ["With 2% less and more volume (steps of 0.02 in ln V), and the shape and atoms relaxed, in the same magnetic order, the pressure changes by +3.41 and −3.13 GPa, which is a bulk modulus of 164 GPa. Each 1% of volume changes a by 0.22% and c by 0.56%.", "The integral of the spin density's size, which is 0.18 μB per atom, changes by −7.50% when squeezed and by +6.67% when stretched, so d ln m/d ln V is 3.54.", "The remaining notes are on the crystal's structure and ground state.", "The crystal lies 9 meV per atom above another structure of this formula, one built by analogy with a form of HfPtAl, in space group P-62c.", "In its magnetic order, a distortion shifts atoms by up to 0.02 Å, which is averaged out in the structure that is given."]}, "run_times": {"this_property": ["r²SCAN relaxation in a fixed cell, 5 runs (12 atoms, 605 k-points, spin-polarised): from 17 s (1 step) to 33 s (3 steps) on 16 vCPUs (AMD EPYC), summing to 2.2 min."]}}